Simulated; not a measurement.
{"formula": "Li2HoBiS4", "space_group": "P2/m", "property": "relaxed structure and formation energy", "method": {"name": "r²SCAN", "program": "Our DFT code, and our DFT code for spin–orbit coupling", "known_error": "On compounds of trivalent lanthanides with 4f in the core in our tests, it missed measured volumes by 1.5% and five formation enthalpies by 0.1 eV per atom on average. Its competing phases and elements may have used any of our builds. Put on one zero, their energies agreed within 0.13 meV per atom in nine of ten, but about one magnetic run in fifty ended in another state."}, "notes": ["A learned potential took the relaxation's first steps, and DFT finished it. No distortion of lower symmetry was looked for, except any that an order of spins or orbitals brings, so the crystal may be unstable against one.", "The values with spin–orbit coupling rest on a further run, with no atom moved. All the others leave it out. In our tests on four compounds of Pb, formation energies lay 0.12 eV per atom below measured enthalpies on average without the coupling, and 0.03 below with it.", "The hull is built from a list of measured and predicted phases of these elements, in the same method. Most of those were relaxed by a learned potential and then loosely by DFT, which in a few left the potential's cell as it was.", "A label such as Li1 counts that element's sites, in the structure's order.", "Our list of phases has no other structure of this formula, so none was compared.", "Ho is calculated as trivalent, with its 4f electrons held in the core, so their moment and levels are left out. Its PAW file is pslibrary's, regenerated with an added f projector that was set by agreement with VASP.", "Without spin–orbit coupling, the gap in r²SCAN of a compound of Pb, Bi or Po can be far wider than the real one, as it is in PbTe and Bi₂Te₃.", "With spin–orbit coupling a gap in r²SCAN is usually too narrow, so it needn't be nearer the real one than the gap without."], "structure": {"cell": {"a": 6.637, "b": 3.919, "c": 6.841, "beta": 110.19}, "sites": [["Li", "1a", 0, 0, 0], ["Li", "1f", 0, 0.5, 0.5], ["Ho", "1e", 0.5, 0.5, 0], ["Bi", "1g", 0.5, 0, 0.5], ["S", "2m", 0.2499, 0, 0.7559], ["S", "2n", 0.2427, 0.5, 0.2381]], "relaxed_in": "r²SCAN", "before_relaxation": {"source": "a calculated one from the Alexandria database", "space_group": "P2/m", "cell": {"a": 6.65, "b": 3.934, "c": 6.858, "beta": 110.17}, "sites": [["Li", "1a", 0, 0, 0], ["Li", "1f", 0, 0.5, 0.5], ["Ho", "1e", 0.5, 0.5, 0], ["Bi", "1g", 0.5, 0, 0.5], ["S", "2m", 0.2488, 0, 0.756], ["S", "2n", 0.2412, 0.5, 0.2378]]}}, "values": {"formation_energy_eV_per_atom": -1.483, "energy_above_hull_meV_per_atom": 5, "band_gap_eV": 2.37, "gap_is_direct": false, "least_direct_gap_eV": 2.7, "density_g_per_cm3": 5.13, "volume_Å3_per_atom": 20.88, "magnetic_order_without_4f_moments": "none", "formation_energy_with_spin_orbit_eV_per_atom": -1.437, "band_gap_with_spin_orbit_eV": 1.72, "least_direct_gap_with_spin_orbit_eV": 2.13, "dimensions_of_bonding": 3, "is_polar": false, "nearest_neighbours_Å": {"Li–S": 2.7, "Ho–S": 2.73, "Bi–S": 2.8}, "neighbours": {"Li1": "6 S (4 at 2.70 and 2 at 2.73 Å) [LiS₆ octahedron, angles 87 to 93°]", "Li2": "6 S (4 at 2.77 and 2 at 2.79 Å) [LiS₆ octahedron, angles 87 to 93°]", "Ho": "6 S (4 at 2.73 and 2 at 2.74 Å) [HoS₆ octahedron]", "Bi": "6 S at 2.80 Å [BiS₆ octahedron]", "S1": "3 Li (1 at 2.73 and 2 at 2.77 Å), 2 Ho at 2.73 Å and 1 Bi at 2.80 Å", "S2": "3 Li (2 at 2.70 and 1 at 2.79 Å), 1 Ho at 2.74 Å and 2 Bi at 2.80 Å"}, "shortest_distances_of_other_pairs_Å": {"Li–Ho": 3.85, "Li–Bi": 3.85, "Li–Li": 3.92, "Ho–Ho": 3.92, "Bi–Bi": 3.92, "Ho–Bi": 3.94}, "lowest_mixture_of_other_formulas": [{"formula": "LiBiS2", "space_group": "R-3m", "share_of_atoms": 0.5, "formation_energy_eV_per_atom": -0.849, "structure_is_from": "the Materials Project"}, {"formula": "LiHoS2", "space_group": "R-3m", "share_of_atoms": 0.5, "formation_energy_eV_per_atom": -2.127, "structure_is_from": "the Materials Project"}], "energy_above_that_mixture_meV_per_atom": 5}, "notes_on_the_results": {"notes": ["Through its 6 S, Li1 shares edges with 6 Li, 4 Ho and 2 Bi, and corners with 6 Bi. Through its 6 S, Li2 shares edges with 6 Li, 2 Ho and 4 Bi, and corners with 6 Ho. Through its 6 S, Ho shares edges with 6 Li, 2 Ho and 4 Bi, and corners with 6 Li. Through its 6 S, Bi shares edges with 6 Li, 4 Ho and 2 Bi, and corners with 6 Li.", "The formation energy is relative to bcc Li, hcp Ho (with weak ferromagnetic 5d moments in r²SCAN; another order or stacking of that metal may lie slightly lower), rhombohedral Bi and orthorhombic S₈.", "Formation energies here have false steps from one lanthanide to the next. The energy above the hull mostly cancels these steps. These calculations overstate the lanthanides' contraction. In our r²SCAN tests against measured cells, insulators' volumes were typically 2% too large with Pr or Nd and 1 to 2% too small with Dy to Tm, against 0.5% too large with Y, La or Lu.", "No moments survive from a start with parallel spins.", "The band gap is indirect, from the zone-boundary point k = (0, 0.5, 0) to Γ. The least direct gap lies at the zone-boundary point k = (0, 0, 0.5). Here k is in the reciprocal axes of the conventional cell.", "The earlier builds can't add it with PAW files that hold 4f electrons in the core. The two runs' gaps are 1.72 eV with the coupling and 2.38 eV without it, and the gap that is given adds that change to the ground state's own."]}, "run_times": {"relaxation_and_ground_state": ["The learned potential PET-OMat, first guess at the structure, which DFT may not use (8 atoms): 13 s on 4 vCPUs (AMD EPYC).", "Our DFT code, r²SCAN single point, 2 runs (8 atoms): 15 s (54 k-points, spin-polarised) and 20 s (240 k-points) on 4 vCPUs (Intel Xeon).", "Our DFT code, r²SCAN relaxation (8 atoms, 54 k-points, 6 steps): 17 s on 4 vCPUs (Intel Xeon).", "Our DFT code, r²SCAN single point with band energies, 2 runs (8 atoms, 54 k-points): 13 s (bands at 24 k-points) and 18 s (bands at 121 k-points) on 4 vCPUs (Intel Xeon).", "Our DFT code, r²SCAN single point with band energies (8 atoms, 36 k-points, bands at 11 k-points): 8 s on 4 vCPUs (Intel Xeon).", "Our DFT code, r²SCAN+SOC single point with band energies (8 atoms, 36 k-points, bands at 11 k-points, with a search for the band edges over many further k-points): 36 s on 4 vCPUs (Intel Xeon).", "Together these used 9.3 vCPU-minutes."]}}